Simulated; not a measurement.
{"formula": "Ca2AuSn", "space_group": "Amm2", "property": "Mössbauer parameters", "of": {"nucleus": "119Sn"}, "method": {"name": "r²SCAN", "program": "dft", "known_error": "In our tests its isomer shifts missed 27 measured ones by 0.12 mm/s on average, and its splittings were typically a quarter off, and too large for tin(II)."}, "notes": ["The parameters are for atoms at rest. Velocities are for the γ ray of 23.87 keV. The splitting has the sign of eQVzz, for the excited level's tabulated quadrupole moment Q of −132 mb (Stone, IAEA, INDC(NDS)-0833, 2021).", "The isomer shift is against CaSnO₃ or SnO₂, from the density at the nucleus by a straight line that is fitted to the measured shifts of 27 sites. How well it ranks similar crystals hasn't been tested.", "Spin–orbit coupling is left out, which can move the gradients at and beside Au and Sn. In our tests it moved some heavy elements' by next to nothing, and Bi's in Bi₂Se₃ by over half."], "caution": "The crystal's structure or ground state is in some doubt; see the notes after the results.", "values": {"sites": {"Sn": {"isomer_shift_mm_per_s": 2.03, "quadrupole_splitting_mm_per_s": -1.61, "Vzz_1e21_V_per_m2": 19.1, "asymmetry": 0.32, "Vzz_axis": "along b"}}}, "structure": {"cell": {"a": 4.806, "b": 3.844, "c": 11.728}, "sites": [["Ca", "2a", 0, 0, 0], ["Ca", "2b", 0.5, 0, 0.2935], ["Au", "2a", 0, 0, 0.727], ["Sn", "2b", 0.5, 0, 0.5721]], "relaxed_in": "r²SCAN", "starting_structure": "a calculated one from the Open Quantum Materials Database"}, "ground_state": {"method": "r²SCAN", "program": "dft", "energy_above_hull_meV_per_atom": 59, "magnetic_order": "none"}, "notes_on_the_results": {"notes": ["By Löwdin's projections, Sn's valence shell holds 1.49 s and 3.41 p electrons, of which the p orbital along the axis of Vzz holds 0.94 electrons, and the two across it 1.23 each on average. These counts move charge from anions to cations, so they compare only between sites with like neighbours, and to about 0.03 electron. In our tests such counts followed large changes of a gradient, but not always those of about 10%. In a few test crystals an s electron was worth about +3.6 mm/s of shift, and a p electron −0.4.", "The remaining notes are on the crystal's structure and ground state.", "Another structure of this formula, one from Alexandria in space group P4/mmm, lies 23 meV per atom below the crystal."]}, "run_times": {"this_property": ["r²SCAN single point with electric field gradients, 2 runs (4 atoms): 16 s (3,600 k-points) and 46 s (9,408 k-points) on 16 vCPUs (Intel Xeon).", "r²SCAN single point (4 atoms, 1,920 k-points): 73 s on 4 vCPUs (Intel Xeon).", "Together these used 21 vCPU-minutes."]}}